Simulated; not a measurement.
{"formula": "Y7Te2", "space_group": "Pnma", "property": "orbital make-up of the electronic states", "method": {"name": "r²SCAN+rVV10, with Löwdin's projections of the states", "program": "our DFT code", "known_error": "In our tests on 61 crystals, our DFT code and VASP agreed within 0.05 eV on a centre and 1 point on a share nine times in ten, but another choice of orbitals often changes a share by 10 to 60% of itself, and typically moves a centre by 0.1 eV, or by 0.3 for an early metal's d and 0.7 for a metal's p."}, "notes": ["Our DFT code projects the states on free atoms' orbitals, made orthogonal by Löwdin's method, and our own script averages over energy, so counts and shares are approximate.", "A shell's centre is the mean energy of the middle 80% of its filled states, over all its element's atoms, and its marks are the means around their 10% and 90% points. Its count includes its share of the bonds, so a formally empty shell has one too.", "Energies are from the Fermi level, and states are counted down to −17 eV. A shell may have gaps between its marks, so its centre is a mean and needn't be a level. Weight in a distant band can pull a mark far out, and the centre too.", "Densities of states are of both spins, and are converged to about 5%, except beside narrow peaks and in dips. Those at the Fermi level are averaged over about 0.1 eV, so beside a steep edge they take in its tail.", "The rest of the states lies in shells that aren't named, such as most elements' outer s, or in no orbital, as between the atoms. Most metals' empty p shells aren't projected on, so their neighbours' counts and shares take in part of that weight.", "The d shell of Y is wide enough to take in part of the neighbours' states, so its weight in the filled states and at the Fermi level can be too high.", "These states are calculated without spin–orbit coupling, which would split Te 5p.", "The remaining notes are on the crystal's structure and ground state.", "r²SCAN+rVV10 can give a metal moments that are too large, or that the real one lacks, and can choose the wrong order."], "caution": "The crystal's structure or ground state is in some doubt; see the notes after the results.", "structure": {"cell": {"a": 23.055, "b": 3.957, "c": 12.231}, "sites": [["Y", "4c", 0.0251, 0.25, 0.1118], ["Y", "4c", 0.0992, 0.25, 0.8513], ["Y", "4c", 0.1712, 0.25, 0.507], ["Y", "4c", 0.2789, 0.25, 0.2333], ["Y", "4c", 0.3458, 0.25, 0.566], ["Y", "4c", 0.4291, 0.25, 0.1371], ["Y", "4c", 0.4475, 0.25, 0.8582], ["Te", "4c", 0.1433, 0.25, 0.2576], ["Te", "4c", 0.2313, 0.25, 0.9353]], "relaxed_in": "r²SCAN+rVV10", "starting_structure": "a calculated one from the Materials Project"}, "values": {"filled_shells": {"Y 4d": {"electrons_per_atom": 2.1, "centre_eV": -1.25, "lower_mark_eV": -4.6, "upper_mark_eV": -0.2}, "Te 5s": {"electrons_per_atom": 1.6, "centre_eV": -12.4, "lower_mark_eV": -12.8, "upper_mark_eV": -11.5}, "Te 5p": {"electrons_per_atom": 4.5, "centre_eV": -4.16, "lower_mark_eV": -5.3, "upper_mark_eV": -2.5}}, "states_at_the_fermi_level_per_eV_per_atom": 0.56, "mean_states_per_eV_per_atom_in_ranges_from_the_fermi_level": {"−1.5 to 0 eV": 0.96, "−0.3 to 0 eV": 0.84, "0 to 0.3 eV": 0.59, "0 to 1.5 eV": 0.99}, "shares_at_the_fermi_level_percent": {"Y 4d": 85, "Te 5p": 2, "the rest": 12}, "states_at_the_fermi_level_per_eV_per_atom_of_its_element": {"Y 4d": 0.62, "Te 5s": 0.007, "Te 5p": 0.054}}, "ground_state": {"method": "r²SCAN+rVV10", "program": "our DFT code", "energy_above_hull_meV_per_atom": 51, "magnetic_order": "ferrimagnetic", "kind_of_order_is_decided_in_this_method": false}, "notes_on_the_results": {"notes": ["Within 1.5 eV of the Fermi level the density of states, per eV and atom and averaged over about 0.1 eV, is highest (1.33) at +0.75 eV. Within 1.5 eV of the Fermi level it is lowest (0.52) at +0.10 eV.", "The remaining notes are on the crystal's structure and ground state.", "The magnetic order is undecided, since the lowest states are too close to rank with confidence.", "In its magnetic order, a distortion shifts atoms by up to 0.03 Å, which is averaged out in the structure that is given."]}, "run_times": {"this_property": ["Our DFT code, r²SCAN+rVV10 single point with density of states (36 atoms, 81 k-points, 306-point k-mesh for the density of states, spin-polarised): 21 min on 16 vCPUs (AMD EPYC)."]}}